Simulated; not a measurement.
{"formula": "Sr2Pd3GaAl4", "space_group": "P-4m2", "property": "Bader charges", "method": {"name": "r²SCAN, with Bader's analysis of the density", "program": "our DFT code", "known_error": "In our tests on over 100 crystals, our DFT code's and VASP's mean charges of an element differed by 0.01 e in the median, and by about 0.3 e at most, in perchlorates, where our DFT code's match a calculation with all the electrons."}, "notes": ["Sites are numbered by element in the order of the structure's list, and are given only where an element's atoms differ by 0.05 e or more.", "A Bader charge is not an oxidation state: in a salt it's usually smaller, and in an alloy it also counts how the atoms share the space.", "Our own script averages the atoms' charges, and gives any maximum of the density on a bond between two like atoms of a non-metal or metalloid to those atoms.", "Electrons between the atoms, as in an electride, count as an atom's unless the density has a maximum there."], "values": {"mean_charges_e": {"Sr": 1.37, "Pd": -2.22, "Ga": -1.18, "Al": 1.27}, "charges_of_unlike_sites_e": {"Pd1": -1.63, "Pd2": -2.52, "Al1": 1.39, "Al2": 1.39, "Al3": 1.15}, "mean_basin_volumes_Å3": {"Sr": 18.5, "Pd": 31.3, "Ga": 25.0, "Al": 11.7}}, "structure": {"cell": {"a": 4.397, "c": 10.492}, "sites": [["Sr", "2g", 0, 0.5, 0.2456], ["Pd", "1a", 0, 0, 0], ["Pd", "2g", 0, 0.5, 0.624], ["Ga", "1b", 0.5, 0.5, 0], ["Al", "1c", 0.5, 0.5, 0.5], ["Al", "1d", 0, 0, 0.5], ["Al", "2g", 0, 0.5, 0.8693]], "relaxed_in": "r²SCAN", "starting_structure": "a calculated one from the Alexandria database"}, "ground_state": {"method": "r²SCAN", "program": "our DFT code", "energy_above_hull_meV_per_atom": 68, "magnetic_order": "none"}, "run_times": {"this_property": ["Our DFT code, r²SCAN single point with Bader charges (10 atoms, 432 k-points): 38 s on 4 vCPUs (AMD EPYC)."]}}